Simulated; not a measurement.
{"formula": "FePSe", "space_group": "Pmn2_1", "property": "altermagnetism and spin splitting", "method": {"name": "r²SCAN", "program": "The DFT code and BoltzTraP2 26.3.1", "known_error": "Its classing of a given order agreed with a second analysis for all 137 antiferromagnets in our tests, and r²SCAN overstated the largest splitting by 40% in the one metal that we set against photoemission (Yang et al., arXiv:2405.12575)."}, "notes": ["The remaining notes are on the crystal's structure and ground state.", "r²SCAN can give a metal moments that are too large, or that the real one lacks, and can choose the wrong order."], "structure": {"cell": {"a": 3.247, "b": 4.836, "c": 5.7}, "sites": [["Fe", "2a", 0, 0.2342, 0], ["P", "2a", 0, 0.0539, 0.3605], ["Se", "2a", 0, 0.4332, 0.6214]], "relaxed_in": "r²SCAN", "starting_structure": "a calculated one from the Open Quantum Materials Database"}, "values": {"is_altermagnet": true, "largest_spin_moment_within_a_sphere_μB": 1.02, "wave_type": "d", "mean_splitting_in_the_top_1_eV_of_filled_states_eV": 0.087, "mean_splitting_in_the_bottom_1_eV_of_empty_states_eV": 0.064, "largest_splitting_in_those_filled_states_eV": 0.446, "largest_spin_polarisation_of_a_current_percent": 9, "is_clearly_below_other_sorts_of_order": true, "best_other_order_less_best_altermagnet_meV_per_magnetic_atom": 4.7}, "ground_state": {"method": "r²SCAN", "program": "dft", "energy_above_hull_meV_per_atom": 77, "magnetic_order": "antiferromagnetic"}, "notes_on_the_results": {"notes": ["In the calculated order, spins are parallel out to 3.25 Å, and opposed in all of the Fe–Fe pairs at 3.99 Å and in all at 4.17 Å. The real crystal's pattern can be another.", "It is an altermagnet, of d-wave type. No translation or inversion takes one spin's atoms to the other's, but a twofold screw rotation does. So the two spins' bands are split, with a sign that changes across two surfaces through Γ. Of the orders that were searched, the best that isn't an altermagnet lies 4.8 meV per Fe higher. That compares the best order of each sort on the structure and k-points of the search's rougher runs, and so leaves out what each gains by relaxing. An order that alternates from cell to cell is no altermagnet. For each of the 7 distinct ways to double the cell, the one that is most like this order was also run, with no atom moved from this order's own relaxed structure. The lowest of those, which alternates across the (001) planes, lies 4.7 meV per Fe higher. The energy that is given for the best other order counts the lowest of the doubled cells too.", "The splittings leave out spin–orbit coupling, and are between each band and the same band of the other spin at its k-point. A mean splitting is over a mesh of 1,009 k-points that is skewed to keep off the planes where symmetry allows no splitting. The largest splitting found in the top 1 eV of the filled states is 0.45 eV, between −0.85 and −0.40 eV from the Fermi level, at a point near k = (0.15, 0.25, 0.27). Bands are paired in order of energy, which understates a splitting where they cross. By BoltzTraP2, at 300 K and with one relaxation time for both spins, a current is polarised by up to 9%, one way roughly along [0 3 2] and the other way roughly along [0 3 −2]. Here k is in the reciprocal axes of the conventional cell.", "The remaining notes are on the crystal's structure and ground state.", "Another structure of this formula, one from OQMD in space group P2_1/c, lies 74 meV per atom below the crystal."]}, "run_times": {"this_property": ["r²SCAN single point with band energies (6 atoms, 924 k-points, bands at 504 k-points, spin-polarised): 34 s on 16 vCPUs (Intel Xeon).", "BoltzTraP2, band interpolation and Boltzmann transport for one spin (6 atoms, 4 bands, 2,196 irreducible k-points): 45 s on 16 vCPUs (AMD EPYC).", "r²SCAN single point (6 atoms, 480 k-points, spin-polarised): 34 s on 4 vCPUs (Intel Xeon).", "r²SCAN single point, 7 runs (12 atoms, 240 k-points, spin-polarised): 19 to 29 s each on 16 vCPUs (Intel Xeon), summing to 2.7 min.", "Together these used 67 vCPU-minutes."]}}